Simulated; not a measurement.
{"formula": "Ca3Ga8", "space_group": "Immm", "property": "optical response and colour of a metal", "method": {"name": "r²SCAN", "program": "dft", "known_error": "In our tests on 21 metals, its reflectance near 633 nm missed the measured one by 4 percentage points in the median, but by 19 to 28 in copper, TiN and AuAl₂, and in an earlier test by 38 in VN."}, "notes": ["The spectrum is that of independent particles, without local fields or spin–orbit coupling. The free electrons' damping isn't calculated, but taken as 0.1 eV. The transitions between bands are smeared by 0.1 eV, and their lifetimes, which would smooth peaks and dips, are left out.", "A reflectance is a flat surface's at normal incidence, and the colour is that of its mirror reflection in daylight. They and ε are means over polarisations. The film is free-standing and has that mean ε, and the sunlight is AM1.5G. The sphere is far smaller than the wavelength, and a value for a range is a mean over photon energy.", "The lowest plasmon is taken as the first energy at which ε₁ rises through zero with an ε₂ under 2, or under 5 if that zero is sharp. The strongest peak of energy loss can lie far higher. Over 8 eV ε₁ often grazes zero, so the plasmon can be many eV wide, and another zero could have counted. Its energy hasn't been tested against measurement."], "structure": {"cell": {"a": 4.256, "b": 4.312, "c": 25.494}, "sites": [["Ca", "2a", 0, 0, 0], ["Ca", "4j", 0.5, 0, 0.1449], ["Ga", "4i", 0, 0, 0.2498], ["Ga", "4i", 0, 0, 0.4519], ["Ga", "4j", 0.5, 0, 0.309], ["Ga", "4j", 0.5, 0, 0.4054]], "relaxed_in": "r²SCAN", "starting_structure": "a calculated one from the Materials Project"}, "values": {"unscreened_plasma_energy_of_free_electrons_eV": 4.33, "least_unscreened_plasma_energy_over_polarisations_eV": 1.73, "polarisation_of_plasmon_and_onset": "along b", "lowest_plasmon_eV": 13.3, "interband_onset_eV": null, "reflectance_percent": {"450 nm": 56, "550 nm": 57, "633 nm": 57, "650 nm": 57}, "permittivity_at_633_nm": {"ε1": 4.6, "ε2": 28}, "interband_ε2": {"0.5 eV": 32, "0.75 eV": 34, "1 eV": 20, "1.25 eV": 14, "1.5 eV": 17, "2 eV": 28, "3 eV": 17, "5 eV": 6.7}, "colour_CIELAB": {"L*": 80, "a*": 1, "b*": 1, "C*": 1}, "sunlight_absorbed_by_an_opaque_piece_percent": 43, "daylight_through_a_10_nm_film_percent": 18, "width_of_hyperbolic_range_eV": 0.12, "absorption_of_a_small_sphere_in_water_um2_per_um3": {"400 to 700 nm": 13, "700 to 1350 nm": 6.1}, "mean_interband_ε2_from_800_to_2500_nm": 23}, "ground_state": {"method": "r²SCAN", "program": "dft", "energy_above_hull_meV_per_atom": 4, "magnetic_order": "none"}, "notes_on_the_results": {"notes": ["The free electrons' plasma energy is 4.33 eV (5.0 along a, 5.3 along b and 1.7 along c). The plasmon is given for light polarised along b, where the crystal conducts best. That polarisation's ε₁ first rises through zero at 1.34 eV, but with an ε₂ of 9.8 that is too damped to count as a plasmon. The lowest zero that is sharp, or has little loss, is the plasmon at 13.30 eV.", "Up to 8 eV, the mean ε₂ of the transitions between bands has local peaks of 37 at 0.6 eV and 28 at 1.9 eV. For light polarised along b, the ε₂ of the transitions between bands is already over 1 at 0.3 eV, the lowest energy that is looked at, so no onset is given. A clear window, in which it stays under 1 just above the plasmon, is looked for only where the plasmon lies under 5 eV.", "At 633 nm, by axis, ε is 9.1 + 33i along a, −2.3 + 21i along b and 7.1 + 30i along c.", "Between 0.5 and 5 eV, a small sphere of it in water absorbs with its most prominent peak at 1.28 eV, where its cross-section for each volume is 8.8 μm² per μm³ and ε is −2.5 + 10i for the polarisation that absorbs most. By 5 eV that cross-section has risen further, to 73. The sphere's plasmon needs ε₁ near −3.5 and a small ε₂.", "From 0.3 eV, the lowest energy that is looked at, to 0.42 eV the crystal is hyperbolic: ε₁ is negative for one polarisation and positive for another, and in both larger in size than ε₂. The loss matters least at 0.36 eV, where ε is −142 + 78i along a, −182 + 67i along b and 49 + 44i along c. Its upper end is set by the positive ε₁, where ε is 50 + 50i along c."]}, "run_times": {"this_property": ["r²SCAN single point with independent-particle optics (11 atoms, 240 k-points, 82 empty bands): 38 min on 4 vCPUs (AMD EPYC)."]}}